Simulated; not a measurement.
{"formula": "LaPdSbO6", "space_group": "P312", "property": "point defect", "of": {"defect": "Pd vacancy"}, "method": {"name": "r²SCAN supercell at one k-point, searched from several starting structures in PBEsol, corrected for its size, and set against HSE06's band edges", "program": "VASP 6.6.1, with our DFT code for the band edges and the permittivity, and pydefect 0.10.1 for the correction"}, "notes": ["Charges from +2 to −4 were calculated, in a supercell of 72 atoms whose images lie 10.5 Å apart. There, at one mean-value k-point, away from Γ, VASP relaxed 41 defect structures with PBEsol, and then, with r²SCAN, the best at each charge that the defect held. A relaxation stops, often at its first step in the second functional, once it is predicted to gain under 4 meV more in the first or 8 meV in the second, and that gain is counted. One that runs out of steps may have up to 50 meV left. The size correction (after Kumagai and Oba) uses a static permittivity of 12.9 to 15.3 by axis.", "At a charge of −2 or above, the vacancy's holes can bond the anions around it in many ways. So further starting structures brought those anions together, or moved one towards the empty site. The most promising new structures, if any, were also relaxed in r²SCAN, and count where it finds them clearly lower. A still lower one isn't ruled out.", "The remaining notes are on the crystal's structure and ground state.", "In our tests on compounds of Rh, Ir, Pd, Pt or Au with oxygen or a halogen, the gap in r²SCAN was typically 30 to 50% narrower than HSE06's, which may itself be too wide."], "caution": "Some of these results are doubtful; see the notes after them.", "values": {"host_band_gap_eV": 3.55, "stable_charges": [1, 0, -1, -2, -4], "further_charges_may_be_stable": true, "transition_levels": [{"charges": "+1/0", "above_valence_band_eV": 1.27, "below_conduction_band_eV": 2.28}, {"charges": "0/-1", "above_valence_band_eV": 1.62, "below_conduction_band_eV": 1.93}, {"charges": "-1/-2", "above_valence_band_eV": 1.81, "below_conduction_band_eV": 1.74}, {"charges": "-2/-4", "above_valence_band_eV": 2.02, "below_conduction_band_eV": 1.53}], "formation_energy_with_fermi_level_at_valence_band_top_eV": {"+2": 5.09, "+1": 4.59, "0": 5.86, "-1": 7.48, "-2": 9.29, "-4": 13.34}, "formation_energy_with_fermi_level_in_mid_gap_eV": 5.71, "growth_for_these_energies": {"chemical_potentials_from_elements_at_0_K_eV": {"Pd": -0.66}, "in_equilibrium_with": ["solid LaSbO₄ from the Materials Project", "solid PdO from the Materials Project"]}, "unpaired_electrons": {"+1": 1, "0": 0, "-1": 1, "-2": 0, "-4": 0}}, "structure": {"cell": {"a": 5.232, "c": 5.237}, "sites": [["La", "1a", 0, 0, 0], ["Pd", "1d", "1/3", "2/3", 0.5], ["Sb", "1f", "2/3", "1/3", 0.5], ["O", "6l", 0.3673, 0.0014, 0.7107]], "relaxed_in": "r²SCAN", "starting_structure": "a calculated one, made by putting other elements into a structure from the Materials Project or the Crystallography Open Database and relaxing it with the learned potential PET-OMat"}, "ground_state": {"method": "r²SCAN", "program": "our DFT code", "energy_above_hull_meV_per_atom": 0, "magnetic_order": "none"}, "notes_on_the_results": {"notes": ["Aligned by the mean electrostatic potential, HSE06's valence-band top lies 0.92 eV below r²SCAN's, and its conduction-band bottom 0.44 eV above r²SCAN's, whose gap is 2.19 eV with the supercell's settings. These values leave out spin–orbit coupling, which narrows the ground state's gap by 0.05 eV. Unless it is said below, a deep level stays put while those edges move, so its depth changes by that edge's shift.", "The level (−2/−4) takes more than one electron at once (negative U), and there the charge −3 lies 0.22 eV higher with its hole self-trapped (and its self-interaction taken out).", "At a charge of −4, its 6 nearest O (at first 2.00 Å away) move about 0.25 Å outwards. At a charge of −2, its 6 nearest O (at first 2.00 Å away) move by up to 0.4 Å outwards and 0.3 Å inwards, and two O have formed a bond of 1.50 Å. At a charge of −1, with one unpaired electron and 89% of the atoms' spin on two O, its 6 nearest O (at first 2.00 Å away) move by up to 0.5 Å outwards and 0.4 Å inwards, and two O have formed a bond of 1.34 Å. At a charge of 0, one O atom nearby moves 1.8 Å, into the empty site, and then has 2 O at 1.45 to 1.52 Å. At a charge of +1, with one unpaired electron and 71% of the atoms' spin on two O, one O atom nearby moves 1.8 Å, into the empty site, and then has 2 O at 1.37 Å.", "At a charge of +2 it or the atoms near it can rearrange, but the best such structure that was found misses being stable by 0.50 eV where it comes nearest: one O atom nearby moves 1.7 Å, and then has 1 O at 1.30 Å, while one other O atom moves 1.4 Å towards the site, and 4 atoms have between them formed 2 O–O bonds of 1.30 to 1.45 Å.", "By these energies the crystal can't form from O₂ at 1000 K and 1 bar (−1.10 eV for O), so the growth that needs the least of that gas is taken, whether or not it is the best.", "The following capture's numbers are only for information, and aren't settled, since one of its two states is never stable. At a charge of −3 the defect can capture an electron from the conduction-band bottom, which frees 1.75 eV. The atoms then move, by 3.4 amu^½ Å in mass-weighted distance, and give 0.93 eV to phonons, so the emission peaks at 0.82 eV. Of that relaxation, 0.32 eV is the correction for the cell's size, mostly for the ions' polarisation beyond it. The motion and its forces are only those within the cell. By the forces that set off that motion, the phonons' mean energy is 41 meV, and so the Huang–Rhys factor is 22. That makes the band 0.46 eV wide at half its height in the cold, and 0.57 eV at 300 K. The two states' parabolas cross 0.18 eV up, which is the classical barrier to capture without light. Any error in HSE06's gap passes into these energies. This capture is at the level (−3/−4), 1.80 eV above the valence-band top and 1.75 eV below the conduction-band bottom. That isn't among the levels above, since the state at a charge of −3 misses being stable by 0.22 eV where it comes nearest. In that state the hole traps itself. 66% of its orbital is on one O, with 18% on another O nearby. The first O's bond to Sb, of 1.91 Å, lengthens by 0.06 Å, and its 2 bonds to La, of 2.20 to 3.37 Å, lengthen by between 0.01 and 0.20 Å.", "With the Fermi level at the valence-band top, Sb on Pd's site and a distant vacancy of Sb together cost 3.1 eV less, so there this vacancy may turn into such a pair.", "With the Fermi level at the valence-band top, the formation energy is 11.53 eV at a charge of −3. By these runs that charge is never stable.", "With the Fermi level less than 0.22 eV below the conduction-band bottom its energy is below zero, so it would form until it had pushed the Fermi level back.", "The size correction reaches 2.9 eV, so the energy at a charge of −4 is less sure. The charge −1 is stable by only 0.09 eV, which is within this method's error, so it may not be stable at all. Only the nearest neighbours are listed, so longer bonds may be left out. In such a compound of Pd, HSE06's gap may be too wide as well as too narrow, and the levels' depths err with it. The edges' error also passes into the formation energies of charged states, and of those with a shallow or localised carrier."], "on_the_method": {"known_error": "This sort of defect wasn't checked systematically, but donors' levels deeper than 0.1 eV were 0.4 eV from measured ones on average, and anion vacancies' 0.6 eV; formation energies were 0.5 eV off for Schottky and Frenkel pairs, nearly all in halides, and a like calculation of neutral oxygen vacancies was 0.8 eV off."}}, "run_times": {"this_property": ["Our DFT code, r²SCAN single point (9 atoms, 81 k-points): 6 s on 4 vCPUs (AMD EPYC).", "Our DFT code, HSE06 single point with band energies (9 atoms, 81 k-points, bands at 7 k-points): 1.8 min on 16 vCPUs (AMD EPYC).", "Our DFT code, r²SCAN single point with band energies (9 atoms, 6×6×6 k-mesh, bands at 4 k-points): 10 s on 4 vCPUs (AMD EPYC).", "Our DFT code, r²SCAN DFPT Γ-point phonons, permittivity and Born charges with their ground state (9 atoms, 5×5×5 k-mesh, further k-points of its own for the field's response): 99 s on 4 vCPUs (Intel Xeon Platinum 8259CL).", "pydefect, finite-size charge corrections, 40 runs: 2 to 3 s each on 4 vCPUs (AMD EPYC), summing to 92 s.", "Its runs, timed or not, include those on the perfect crystal, and any on an element, but not those behind its hull of competing phases."]}}